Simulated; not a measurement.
{"formula": "CeTeCl", "space_group": "P4/nmm", "property": "a calculation that gave no result", "of": {"calculation": "harmonic phonons", "settings": {"functional": "r2SCAN", "listed": true}}, "method": {"name": "harmonic phonons, for the crystal as relaxed in r²SCAN+rVV10", "program": "dft"}, "notes": ["The remaining notes are on the crystal's structure and ground state.", "r²SCAN leaves the 4f electron of trivalent Ce at the Fermi level, which can make an insulator a metal. A partly filled 4f shell has several states in r²SCAN, and a calculation can end in one that is up to 0.1 eV per atom above the lowest.", "The ground state leaves out spin–orbit coupling, which may narrow its gap.", "Beside the open 4f shell of trivalent Ce, Eu or Yb, the gap in r²SCAN+rVV10 usually opens at the 4f levels, and was 4 to 8 times too narrow in our tests on five oxides.", "r²SCAN+rVV10 can choose the wrong magnetic order, or give one to a crystal that really has none."], "caution": "The crystal's structure or ground state is in some doubt; see the notes after the results.", "structure": {"origin_choice": 2, "cell": {"a": 4.493, "c": 8.219}, "sites": [["Ce", "2c", 0.25, 0.25, 0.2405], ["Te", "2c", 0.25, 0.25, 0.6381], ["Cl", "2a", 0.75, 0.25, 0]], "relaxed_in": "r²SCAN+rVV10", "starting_structure": "a calculated one from the Materials Project"}, "ground_state": {"method": "r²SCAN+rVV10", "program": "dft", "energy_above_hull_meV_per_atom": 0, "magnetic_order": "antiferromagnetic", "kind_of_order_is_decided_in_this_method": false}, "notes_on_the_results": {"notes": ["The spectrum isn't settled, since with the k-points and the smearing of the runs for the forces, and no atom moved, a moment ended 2.0 μB from its value in the relaxed crystal.", "The remaining notes are on the crystal's structure and ground state.", "The magnetic order is undecided, since the lowest states are too close to rank with confidence.", "The gap depends on the order: in r²SCAN+rVV10 and on the same k-points, another state, with a net moment of 1.0 μB per formula unit, has a gap that is 0.09 eV narrower."]}, "run_times": {"this_calculation": ["r²SCAN+rVV10 single point (6 atoms, 512 k-points, spin-polarised): 14 min on 4 vCPUs (AMD EPYC)."]}}